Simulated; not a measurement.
{"formula": "LaCuO2", "space_group": "R-3m", "property": "the optical frequencies, with the atoms that move in each", "method": {"name": "lattice dynamics at Γ, starting from the crystal as relaxed in HSE06+D3", "program": "our DFT code", "run_in": "HSE06+D3", "as_run": ["Our DFT code calculated the vibrations at Γ by perturbation theory in HSE06+D3, for the relaxed crystal."], "in_general": "The harmonic frequencies at the zone centre of the primitive cell are calculated in the ground state's own method and magnetic order, for a metal or an insulator. They leave out the longitudinal shift, anharmonicity and the rest of the zone, so they can't show that a crystal is stable. Against 15 or more crystals' measurements, r²SCAN's and HSE06's highest frequency was typically 2 or 3% off, more if soft. Our DFT code gives the force constants, or VASP the forces on displaced atoms, from which our own scripts take them. The scripts impose the crystal's symmetry and the acoustic sum rule, and find the modes."}, "notes": ["Our DFT code calculated the vibrations at Γ by perturbation theory in HSE06+D3, for the relaxed crystal."], "structure": {"cell": {"a": 3.795, "c": 16.925}, "sites": [["La", "3a", 0, 0, 0], ["Cu", "3b", 0, 0, 0.5], ["O", "6c", 0, 0, 0.3939]], "relaxed_in": "HSE06+D3", "starting_structure": "a measured one from the Crystallography Open Database"}, "values": {"lowest_optical_vibration_at_Γ_in_cm⁻¹": 118, "highest_vibration_at_Γ_without_the_longitudinal_shift_in_cm⁻¹": 663}, "notes_on_the_results": {"notes": ["Optical vibrations at Γ in cm⁻¹, each with the element that has the largest share of its kinetic energy: 118 (×2, 68% Cu), 209 (44% Cu), 294 (×2, 86% O), 319 (×2, 100% O), 631 (71% O), 663 (100% O). In a polar crystal these are the transverse frequencies.", "Each element's frequency in cm⁻¹, if one of its atoms moved in every primitive cell, all in step, with the other atoms held, as a root mean square over sites and directions: La 119, Cu 233 and O 424. That leaves out the forces between an atom and its own copies, the nearest 3.8 Å away, so an atom that moved alone could be far faster. The root mean square of all the frequencies at Γ, with the three acoustic ones as zero, is 327 cm⁻¹."]}, "run_times": {"this_calculation": ["Our DFT code, HSE06+D3 DFPT Γ-point phonons with their ground state (4 atoms, 196 k-points): 3.0 min on 16 vCPUs (Intel Xeon)."]}}